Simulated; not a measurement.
{"formula": "Sc4Pt2CuAu", "space_group": "R-3m", "property": "optical response and colour of a metal", "method": {"name": "r²SCAN", "program": "dft", "known_error": "In our tests on 21 metals, its reflectance near 633 nm missed the measured one by 4 percentage points in the median, but by 19 to 28 in copper, TiN and AuAl₂, and in an earlier test by 38 in VN."}, "notes": ["The spectrum is that of independent particles, without local fields or spin–orbit coupling. The free electrons' damping isn't calculated, but taken as 0.1 eV. The transitions between bands are smeared by 0.1 eV, and their lifetimes, which would smooth peaks and dips, are left out.", "A reflectance is a flat surface's at normal incidence, and the colour is that of its mirror reflection in daylight. They and ε are means over polarisations. The film is free-standing and has that mean ε, and the sunlight is AM1.5G. The sphere is far smaller than the wavelength, and a value for a range is a mean over photon energy. The dip is the lowest clear local minimum from 390 to 750 nm, and its place is only rough.", "The lowest plasmon is taken as the first energy at which ε₁ rises through zero with an ε₂ under 2, or under 5 if that zero is sharp. The strongest peak of energy loss can lie far higher. Over 8 eV ε₁ often grazes zero, so the plasmon can be many eV wide, and another zero could have counted. Its energy hasn't been tested against measurement."], "structure": {"cell": {"a": 4.649, "c": 23}, "sites": [["Sc", "6c", 0, 0, 0.1226], ["Sc", "6c", 0, 0, 0.3734], ["Pt", "6c", 0, 0, 0.2534], ["Cu", "3a", 0, 0, 0], ["Au", "3b", 0, 0, 0.5]], "relaxed_in": "r²SCAN", "starting_structure": "a calculated one from the Alexandria database"}, "values": {"unscreened_plasma_energy_of_free_electrons_eV": 4.82, "polarisation_of_plasmon_and_onset": "none, as they are those of the mean ε", "lowest_plasmon_eV": 12.28, "interband_onset_eV": null, "reflectance_percent": {"450 nm": 21, "550 nm": 37, "633 nm": 55, "650 nm": 58}, "permittivity_at_633_nm": {"ε1": -4.4, "ε2": 5.6}, "dip_in_reflectance": {"wavelength_nm": 440, "reflectance_percent": 21}, "interband_ε2": {"0.5 eV": 104, "0.75 eV": 35, "1 eV": 16, "1.25 eV": 9.1, "1.5 eV": 6.4, "2 eV": 5.2, "3 eV": 4.2, "5 eV": 12}, "plasmonic_quality_−ε1/ε2_at_633_nm": 0.79, "colour_CIELAB": {"L*": 69, "a*": 10, "b*": 25, "C*": 27}, "sunlight_absorbed_by_an_opaque_piece_percent": 38, "daylight_through_a_10_nm_film_percent": 60, "width_of_hyperbolic_range_eV": 0.0, "absorption_of_a_small_sphere_in_water_um2_per_um3": {"400 to 700 nm": 29, "700 to 1350 nm": 6.5}, "mean_interband_ε2_from_800_to_2500_nm": 26}, "ground_state": {"method": "r²SCAN", "program": "dft", "energy_above_hull_meV_per_atom": 17, "magnetic_order": "none"}, "notes_on_the_results": {"notes": ["The mean ε₁ first rises through zero at 2.39 eV, but with an ε₂ of 4.7 that is too damped to count as a plasmon. With such a loss a zero counts only if its width is under a fifth of its energy, and this one's width is 1.11 eV. The lowest zero that is sharp, or has little loss, is the plasmon at 12.28 eV.", "Up to 8 eV, the mean ε₂ of the transitions between bands has a local peak of 13 at 4.5 eV. It is already over 1 at 0.3 eV, the lowest energy that is looked at, so no onset is given. A clear window, in which it stays under 1 just above the plasmon, is looked for only where the plasmon lies under 5 eV.", "At 633 nm, depending on the polarisation, it reflects 56% across c and 54% along c, a contrast of 3 points by the unrounded values.", "Between 0.5 and 5 eV, a small sphere of it in water absorbs with its most prominent peak at 2.13 eV, where its cross-section for each volume is 42 μm² per μm³ and ε is −2.6 + 5.2i for the polarisation that absorbs most. The sphere's plasmon needs ε₁ near −3.5 and a small ε₂.", "From 5.30 eV to 5.47 eV, ε₁ is negative for one polarisation and positive for another, and that is the widest of several such stretches. But to count as hyperbolic it has to be larger in size than ε₂ in both, and no such range is 0.05 eV wide. Within that stretch it comes nearest at 5.40 eV, where ε is −0.27 + 11i across c and 0.32 + 12i along c."]}, "run_times": {"this_property": ["r²SCAN single point with independent-particle optics (8 atoms, 500 k-points, 133 bands, k·p interpolation between the k-points): 89 s on 4 vCPUs (AMD EPYC)."]}}